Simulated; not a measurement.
{"film": "amorphous Ga–Zn oxide (Ga:Zn = 1:2)", "defect": "one added H", "method": "Plane-wave PAW DFT in VASP 6.6.1, with the potentials In_d, Ga_d_GW, Zn, O and H, at 450 eV, in a periodic amorphous cell of about 72 metal atoms, made self-consistent at the one k-point (¼, ¼, ¼). Each run begins with a rough one in PBEsol, which in a charged cell gives a BRMIX warning, as it starts from neutral atoms. Every run is a single point at a structure that r²SCAN relaxed in our DFT code, in a cell that a learned potential had quenched. A defect's structure is a minimum from a search about one site. It needn't be the lowest there, nor its charge the stable one. The cell has one defect for about 100 O, and a uniform background cancels any charge. Its O are matched to the perfect film's by the least movement, which also names any vacant site, and a distance from the defect is from the nearest of that site and its H. The O K edge is the absorption of X-rays by one O's 1s electron, in the dipole approximation, as the mean of three polarisations. The cell is made self-consistent, without spin, with a whole 1s electron or half of one taken from that O and from the cell, in the meta-GGA r²SCAN or LAK. With that density held, the empty levels are found at four special k-points. A line's energy is its level, plus the cost in total energy of the whole hole in the same functional, plus one constant for each method, which puts crystalline ZnO's highest peak at 537.6 eV, the median of seven published spectra, which span 1.1 eV. Lines are Gaussians, 1 eV wide at half height, and there are no vibrations or excitations of a second electron. Everything is for 528 to 548 eV. The edge is where the cross-section first reaches 0.25 Mb, the mean energy is weighted by it, and a peak is a maximum that stands out by 3% of the highest. An initial-state shift is the depth of r²SCAN's 1s level with no hole, less the mean in the perfect cell. For that, the levels of the half of the atoms that lie furthest from the defect are aligned with the perfect cell's. The O is the hydroxyl's, or at a vacancy the one within 4 Å whose level the vacancy changes most, up or down. It's compared with the O at the same site of the perfect film. A film's spectrum would be the mean over all its O. The initial-state shifts aren't corrected for the charged defect's periodic images or background. In, Ga and Zn count as bonded to O within 2.65, 2.35 and 2.5 Å, and to H within 2.45, 2.2 and 2.25, and H to O within 1.3.", "film's_making": "The film is modelled by 7 cubic, periodic and stoichiometric cells of 156 atoms, with no surface and no hydrogen of their own. A learned potential cooled each from a melt, at 30 K/ps from 1,900 to 700 K, at no pressure. Most compositions were cooled more slowly, but those like this one then tend to crystallise. 1 more of this film's cells was dropped for beginning to crystallise. r²SCAN relaxed the cells to zero pressure, though a cube keeps a shear stress of about 1 GPa, and aged them: it put a vacancy (neutral, and +2) or a proton at each O, or a hydride beside each metal atom, relaxed, undid that and relaxed again, and kept any form that was over 0.04 eV lower with no O–O or metal–metal bond. A wider search can still find lower ones. A sputtered or ALD film isn't made so, and its structure may differ.", "known_errors": "At three sites in r²SCAN with a whole hole, a 3×3×3 mesh in place of the four k-points changed the cross-section by 1% on average, and moved the edge and peaks by at most 0.1 eV, though a faint peak can come or go. No larger cell was tried, and no second code has repeated a spectrum.", "lab_check": "Six measured peaks of crystalline β-Ga₂O₃, In₂O₃ and Mg(OH)₂ were compared with our nearest ones. On the scale that we had fixed beforehand, from the highest peaks of ZnO and MgO, r²SCAN's with a whole hole were 1.0 eV off on average, or 30% of the peaks' spacing, which misses our bar of 15%. That matched different peaks of MgO, so after seeing the spectra we set the scale here on ZnO alone. On it the miss is 0.5 eV (15%) with a whole hole in either functional, which is no fresh test. Half a hole does as well on the oxides, but gives no separate first peak in the hydroxide. The heights weren't checked, and we found no measured spectrum of a film like these or of a defect.", "series": "O K edges: added H atoms in amorphous Ga–Zn oxide (Ga:Zn = 1:2)", "cell": {"name": "cell 5, site 138", "atoms_with_no_defect": "Ga24 Zn48 O84", "side_Å": 12.67, "film's_density_g/cm³": 5.14}, "charge": "+1", "hydrogen_is": "a hydroxyl", "atoms_within_4_Å_of_the_defect_or_described_below,_by_their_numbers_in_this_cell,_xyz_in_Å": "H 156: 0.00 0.00 0.00; O 130: 0.72 -0.12 0.64; O 88: -2.28 -0.46 0.10; Zn 48: 0.07 1.06 2.22; Zn 66: 2.37 0.78 0.02; Zn 38: 0.28 -1.90 1.60; O 74: -0.96 1.65 -1.63; Zn 63: -2.39 1.44 -0.22; Zn 41: -0.90 -0.12 -2.66; O 143: -1.65 1.73 1.58; O 86: -0.76 -1.89 -2.04; Ga 11: -2.02 -2.09 -0.68; O 145: -0.61 -0.77 2.92; Zn 33: -2.34 -0.27 1.99; O 138: 2.19 1.89 -1.56; O 78: -1.19 -2.99 0.69; Ga 2: 0.58 2.34 -2.44; O 101: 2.46 2.43 1.25; O 112: 0.45 0.77 -3.78", "O": "atom 130", "is": "a hydroxyl's O", "neighbours_(and_how_many_O_each_metal_has)": "Zn at 1.97 Å (4 O), Zn at 2.07 Å (4 O), Zn at 2.08 Å (4 O); H at 0.973 Å", "from_the_defect_Å": 0.97, "in_the_perfect_film": "Zn at 1.86 Å (4 O), Zn at 1.88 Å (4 O), Zn at 1.91 Å (4 O)", "moved_from_there_Å": 0.17, "initial-state_shift_in_r²SCAN_eV": 1.67, "of_which_the_change_from_the_perfect_film_eV": 1.92, "absorption_in_the_perfect_film": {"cross-section_in_Mb_at_every_0.5_eV_from_528_eV": {"r²SCAN, whole hole": "0.00 0.00 0.00 0.00 0.00 0.01 0.04 0.11 0.31 0.59 0.84 0.95 0.95 0.88 0.81 0.87 0.92 0.87 0.76 0.64 0.53 0.53 0.57 0.52 0.41 0.35 0.35 0.38 0.43 0.43 0.41 0.38 0.37 0.38 0.40 0.42 0.44 0.45 0.44 0.40 0.38", "r²SCAN, half a hole": "0.00 0.00 0.00 0.00 0.00 0.02 0.07 0.17 0.31 0.48 0.69 0.82 0.89 0.88 0.89 1.00 1.10 1.07 0.98 0.81 0.72 0.77 0.77 0.65 0.52 0.45 0.46 0.51 0.53 0.50 0.45 0.43 0.43 0.44 0.46 0.49 0.51 0.50 0.47 0.43 0.40", "LAK, whole hole": "0.00 0.00 0.00 0.00 0.00 0.02 0.06 0.18 0.44 0.72 0.90 0.94 0.89 0.77 0.72 0.81 0.90 0.87 0.73 0.57 0.49 0.53 0.56 0.51 0.40 0.34 0.34 0.38 0.42 0.41 0.38 0.35 0.35 0.37 0.39 0.41 0.44 0.44 0.42 0.37 0.35"}, "peaks_in_eV_(and_Mb)": {"r²SCAN, whole hole": "533.7 (0.96), 536.0 (0.92), 539.0 (0.57), 542.1 (0.44), 546.5 (0.45)", "r²SCAN, half a hole": "536.1 (1.10), 538.7 (0.78), 541.9 (0.53), 546.1 (0.51)", "LAK, whole hole": "533.4 (0.94), 536.1 (0.91), 538.9 (0.56), 542.1 (0.42), 546.4 (0.45)"}, "edge_eV": {"r²SCAN, whole hole": 531.89, "r²SCAN, half a hole": 531.82, "LAK, whole hole": 531.66}, "mean_energy_eV": {"r²SCAN, whole hole": 538.59, "r²SCAN, half a hole": 538.83, "LAK, whole hole": 538.45}}, "absorption_with_the_defect": {"cross-section_in_Mb_at_every_0.5_eV_from_528_eV": {"r²SCAN, whole hole": "0.00 0.00 0.00 0.00 0.00 0.00 0.00 0.00 0.00 0.00 0.03 0.08 0.16 0.40 0.81 1.34 1.74 1.73 1.44 1.12 1.04 1.04 0.93 0.69 0.49 0.45 0.50 0.50 0.42 0.37 0.37 0.39 0.43 0.44 0.41 0.40 0.42 0.42 0.38 0.36 0.35", "r²SCAN, half a hole": "0.00 0.00 0.00 0.00 0.00 0.00 0.00 0.00 0.00 0.00 0.02 0.06 0.14 0.28 0.47 0.74 1.00 1.17 1.31 1.31 1.28 1.43 1.47 1.17 0.86 0.75 0.73 0.67 0.57 0.51 0.49 0.53 0.56 0.53 0.50 0.50 0.52 0.48 0.45 0.43 0.42", "LAK, whole hole": "0.00 0.00 0.00 0.00 0.00 0.00 0.00 0.00 0.00 0.01 0.04 0.10 0.18 0.46 0.94 1.53 1.83 1.66 1.26 0.95 0.96 1.03 0.91 0.65 0.46 0.42 0.49 0.51 0.44 0.37 0.35 0.37 0.41 0.43 0.41 0.39 0.40 0.39 0.37 0.35 0.35"}, "peaks_in_eV_(and_Mb)": {"r²SCAN, whole hole": "536.2 (1.78), 541.2 (0.51), 544.3 (0.45)", "r²SCAN, half a hole": "537.2 (1.33), 538.8 (1.49), 543.9 (0.56)", "LAK, whole hole": "536.0 (1.83), 538.5 (1.03), 541.3 (0.51), 544.5 (0.43)"}, "edge_eV": {"r²SCAN, whole hole": 534.24, "r²SCAN, half a hole": 534.41, "LAK, whole hole": 534.18}, "mean_energy_eV": {"r²SCAN, whole hole": 539.33, "r²SCAN, half a hole": 540.07, "LAK, whole hole": 539.22}}, "change_from_the_perfect_film_eV": {"edge": {"r²SCAN, whole hole": 2.35, "r²SCAN, half a hole": 2.59, "LAK, whole hole": 2.52}, "mean energy": {"r²SCAN, whole hole": 0.73, "r²SCAN, half a hole": 1.24, "LAK, whole hole": 0.77}}, "run_times": ["r²SCAN ground state, with core levels and field gradients, in VASP, 2 runs (156 to 157 atoms): 429 to 606 s each on 16 vCPUs (AMD EPYC).", "r²SCAN single point with a core hole, and its absorption at that density, in VASP, 2 runs (156 to 157 atoms): 1,420 to 1,566 s each on 16 vCPUs (Intel Xeon).", "r²SCAN single point with half a core hole, and its absorption at that density, in VASP, 2 runs (156 to 157 atoms): 1,559 to 1,564 s each on 16 vCPUs (AMD EPYC, Intel Xeon).", "LAK single point with a core hole, and its absorption at that density, in VASP, 2 runs (156 to 157 atoms): 1,528 to 1,565 s each on 16 vCPUs (AMD EPYC, Intel Xeon).", "LAK ground state, with core levels and field gradients, in VASP, 2 runs (156 to 157 atoms): 540 to 794 s each on 16 vCPUs (AMD EPYC)."]}